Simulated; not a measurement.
{"formula": "Ba2La3Si3O12F", "space_group": "P6_3/m", "property": "Bader charges", "method": {"name": "r²SCAN, with Bader's analysis of the density", "program": "our DFT code", "known_error": "In our tests on over 100 crystals, our DFT code's and VASP's mean charges of an element differed by 0.01 e in the median, and by about 0.3 e at most, in perchlorates, where our DFT code's match a calculation with all the electrons."}, "notes": ["A Bader charge is not an oxidation state: in a salt it's usually smaller, and in an alloy it also counts how the atoms share the space.", "Our own script averages the atoms' charges, and gives any maximum of the density on a bond between two like atoms of a non-metal or metalloid to those atoms.", "The remaining notes are on the crystal's structure and ground state.", "The gap in r²SCAN is typically 20 to 30% too narrow, by our tests."], "values": {"mean_charges_e": {"Ba": 1.62, "La": 2.27, "Si": 3.29, "O": -1.59, "F": -0.84}, "mean_basin_volumes_Å3": {"Ba": 22.7, "La": 18.8, "Si": 2.8, "O": 15.7, "F": 17.0}}, "structure": {"cell": {"a": 9.937, "c": 7.395}, "sites": [["Ba", "4f", "1/3", "2/3", 0.0029], ["La", "6h", 0.2566, 0.0071, 0.25], ["Si", "6h", 0.0193, 0.638, 0.25], ["O", "6h", 0.0906, 0.5211, 0.25], ["O", "6h", 0.457, 0.2882, 0.25], ["O", "12i", 0.0866, 0.7555, 0.0752], ["F", "2a", 0, 0, 0.25]], "relaxed_in": "r²SCAN", "starting_structure": "a calculated one from the Open Quantum Materials Database"}, "ground_state": {"method": "r²SCAN", "program": "our DFT code", "energy_above_hull_meV_per_atom": 0, "magnetic_order": "none"}, "run_times": {"this_property": ["Our DFT code, r²SCAN single point with Bader charges (42 atoms, 80 k-points): 25 s on 16 vCPUs (AMD EPYC)."]}}